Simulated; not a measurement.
{"formula": "V2RhC", "space_group": "P6_3/mmc", "property": "vacancy", "of": {"defect": "Rh vacancy", "charge": 0}, "method": {"name": "r²SCAN supercell, relaxed in a fixed cell", "program": "dft", "known_error": "In 25 pure metals the vacancy's energy was 0.3 eV from the measured one on average and up to 1.1 eV off; no alloy or metallic compound was checked, and of magnetic compounds only two oxides, whose O vacancies were 0.3 and 0.9 eV too high."}, "notes": ["It is in a supercell of 96 atoms that repeats every 9.9 Å.", "In the compound the chemical potential of Rh is at most its element's, and wherever it is lower, the vacancy costs less by as much."], "structure": {"cell": {"a": 2.854, "c": 12.879}, "sites": [["V", "4f", "1/3", "2/3", 0.5881], ["Rh", "2c", "1/3", "2/3", 0.25], ["C", "2a", 0, 0, 0]], "relaxed_in": "r²SCAN", "starting_structure": "a calculated one, made by putting other elements into a structure from the Materials Project or the Crystallography Open Database and relaxing it with the learned potential PET-OMat"}, "values": {"formation_energy_with_its_atom_put_in_its_element_eV": 3.16, "the_same_with_no_atom_moved_eV": 3.25, "element_as": "fcc Rh (space group Fm-3m)", "change_of_net_moment_muB": 0.0}, "ground_state": {"method": "r²SCAN", "program": "dft", "energy_above_hull_meV_per_atom": 14, "magnetic_order": "none"}, "notes_on_the_results": {"notes": ["Relaxing moves the nearest atoms: 6 V by 0.02 Å inwards; 6 Rh by 0.02 Å outwards.", "A learned potential (PET-OMat) gave DFT its first guess, and found no other low minimum by pushing the atoms around this vacancy."]}, "run_times": {"this_property": ["The learned potential PET-OMat, relaxations of a supercell with a vacancy (95 atoms, 1 defect position): 47 s on 16 vCPUs (AMD EPYC).", "r²SCAN relaxation in a fixed cell, 2 runs (3×3×3 k-mesh, 4 steps): 89 s (96 atoms) and 98 s (95 atoms) on 16 vCPUs (Intel Xeon).", "r²SCAN single point, 4 runs (95 atoms): from 45 s (3×3×3 k-mesh) to 4.1 min (180 k-points) on 16 vCPUs, summing to 9.1 min.", "r²SCAN single point, 2 runs (8 atoms): 3 s (324 k-points) and 16 s (2,160 k-points) on 4 vCPUs (Intel Xeon 6975P-C).", "Together these used 3.5 vCPU-hours.", "Its runs, timed or not, include those on the perfect crystal, but not any shared ones behind its element's energy."]}}